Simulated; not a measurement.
{"property": "adsorption energy", "adsorbate": "SiH(NMe2)3", "adsorbate_name": "tris(dimethylamino)silane", "adsorbate_formula": "C6H19N3Si", "surface": "bare wurtzite ZnO(10-10)", "series": ["Adsorption of the dimethylaminosilanes on bare wurtzite ZnO(10-10), changing the number of amino groups", "Adsorption of SiH(NMe2)3 on the bare nonpolar faces of hexagonal semiconductors, changing the compound", "Adsorption of SiH(NMe2)3 on bare oxides, changing the oxide", "Adsorption of SiH(NMe2)3 on wurtzite ZnO(10-10), changing how the surface is ended"], "definition": "The energy of the slab with one adsorbate, less those of the relaxed clean slab and the free adsorbate, so that a negative one means binding. It has no zero-point, thermal or spin–orbit term.", "method": "Plane-wave PAW DFT, with a dipole correction and Gaussian smearing of 0.01 eV, extrapolated to none. r²SCAN+rVV10 relaxed the slabs at a cutoff of 570 eV with the Γ point. rev-vdW-DF2, RPBE-D3, HSE06-D3 and ωB97M-V are self-consistent single points on those structures, at 510 eV (570 for ωB97M-V). D3 is the dftd3 library's, with zero damping for RPBE and Becke–Johnson damping for HSE06. The free adsorbate is in a box, at Γ, relaxed from a conformer that the learned potential OrbMol chose. The DFT code's cutoffs are the middle of a smooth edge, and its single points have its search for lower electronic states. The slab's runs have no spin, and that with the adsorbate was tested for a magnetic state.", "slab": "The slab was cut from the bulk crystal, with 4 bilayers, of which the lowest 2 are held. Its back is bare and relaxed. Its cell has 64 Zn and 64 O, and one adsorbate on one side, which is 0.75 per nm².", "search": "The learned potential PET-MAD with D3 and another learned potential proposed poses from 240 starts and 48 further moves. DFT took a few steps in 12 trials, and went on to relax 4. The search was for the whole molecule, and didn't look for its reactions, whose products may lie much lower. Starts were put in contact, so a barrier may lie between the gas and a structure here.", "known_errors": "Against 25 measured energies of small molecules on bare MgO, TiO₂ and ZnO, r²SCAN+rVV10 passed our check. It missed them by 0.12 eV on average (20% of their mean), always binding too strongly, and changes between like cases by 0.08 eV (23%). The other methods' errors in the energies were 9% in rev-vdW-DF2, 17% in RPBE-D3, 24% in HSE06-D3 and 19% in ωB97M-V. None of those adsorbates had Si, so this case counts as unchecked. In 76 adsorptions of molecules on silicon and, less often, its oxide and nitride, mostly weak ones, the mean differences from our values corrected to CCSD(T) were 8% (0.05 eV) for r²SCAN+rVV10, 10% for rev-vdW-DF2, 12% for ωB97M-V, 15% for RPBE-D3 and 17% for HSE06-D3. In 70 random cases, two searches that were at least as thorough as this one differed by over 0.05 eV in five (by up to 1.2 eV, or about 50%), and in a sixth only one of them found a minimum with the molecule whole. So a lower structure is missed in a few per cent or more. In 25 cases, 1.3 to 2 times the area moved the energy by 0.02 eV on average (1%), and 0.19 at most. In 27 cases on nine crystalline faces, a slab half as thick again moved it by 0.01 eV on average (1%) and 0.08 at most, but on rutile TiO₂(110) the thickness moved it by up to 0.3 eV (12%).", "doubts": ["Some of these results are doubtful; see the notes after them."], "adsorption_energy_eV": {"r²SCAN+rVV10": -2.46, "rev-vdW-DF2": -2.03, "RPBE-D3": -2.49, "HSE06-D3": -2.42, "ωB97M-V": -2.53}, "agreement": "The 5 functionals agree on the sign. They span 0.50 eV, or 20% of r²SCAN+rVV10's value.", "lower_product_from_another_start": {"about": "So in r²SCAN+rVV10 the whole adsorbate is at best metastable. The barrier to this wasn't calculated and may be high, and other products may lie lower.", "binding": "It is split into C6H18N3Si (bonded to the surface's O and Zn) and H (bonded to the surface's Zn). Within the adsorbate 1 Si–H bond opened. Within the slab 1 Zn–O bond opened and 1 Zn–O bond formed.", "energy_from_the_same_zero_eV": {"r²SCAN+rVV10": -2.87, "rev-vdW-DF2": -2.39, "RPBE-D3": -2.69, "HSE06-D3": -2.81, "ωB97M-V": -2.97}}, "in_r²SCAN+rVV10": {"geometry": {"about": "A bond here is a distance within 0.4 Å of the sum of two covalent radii, or 0.3 Å with H.", "binding": "Its Si is bonded to 1 O of the surface; 2 of its N are each bonded to 1 Zn of the surface.", "bonds_to_the_surface": {"adsorbate Si (which had bonds to 1 H and 3 N) to surface O (which had bonds to 3 Zn)": {"ang": [1.7], "bond_index_ICOBI": [0.73]}, "adsorbate N (which had bonds to 2 C and 1 Si) to surface Zn (which had bonds to 3 O)": {"ang": [1.96, 2.03], "bond_index_ICOBI": [0.32, 0.29]}}, "height_of_its_lowest_N_over_the_outermost_O_ang": 1.81, "its_most_changed_bonds_free_and_adsorbed_ang": {"Si–N": [[1.718, 2.085], [1.713, 2.005], [1.716, 1.729]], "C–N": [[1.448, 1.48], [1.446, 1.477], [1.449, 1.471], [1.447, 1.468]]}, "largest_move_in_the_slab_but_for_H_ang": {"Zn": 0.49}, "shortest_distance_to_its_periodic_images_ang": 2.94}, "parts_of_the_energy_eV": {"straining_the_slab": 1.28, "straining_the_adsorbate": 4.35, "between_its_periodic_images_without_the_slab": -0.01, "joining_the_two_in_those_shapes": -8.08}, "rVV10's_term_within_the_whole_eV": -0.81, "bader_charges_e": {"net_on_the_adsorbate's_atoms": 0.33, "at_its_closest_bonds_before_and_after": {"adsorbate Si (which had bonds to 1 H and 3 N)": [3.12, 3.1], "surface O (which had bonds to 3 Zn)": [-1.25, -1.5], "adsorbate N (which had bonds to 2 C and 1 Si)": [-1.53, -1.29], "surface Zn (which had bonds to 3 O)": [1.25, 1.25]}}, "dipole_of_the_free_adsorbate_debye": 0.69, "shift_of_the_vacuum_level_on_adsorption_eV": -0.67, "other_relaxed_structures": [{"binding": "2 of its N are each bonded to 1 Zn of the surface.", "closest_bonds": ["adsorbate N (which had bonds to 2 C and 1 Si) to surface Zn (which had bonds to 3 O), 2.14 Å", "adsorbate N (which had bonds to 2 C and 1 Si) to surface Zn (which had bonds to 3 O), 2.14 Å"], "energy_from_the_same_zero_eV": -2.05}], "structure": {"about": "In Å, from the slab's nearest atom, with z along the outward normal.", "cell_ang": [[12.903, 0.0, 0.0], [0.0, 10.392, 0.0], [0.0, 0.0, 30.0]], "adsorbate": ["Si 0.06 0.15 1.69", "H -1.13 -0.08 2.56", "C -1.99 2.11 1.77", "N -0.52 2.07 1.61", "C 0.00 2.88 2.74", "H -2.28 1.82 2.79", "H -2.49 1.40 1.10", "H -2.37 3.14 1.61", "H 1.06 3.09 2.63", "H -0.16 2.37 3.70", "H -0.53 3.84 2.78", "C 1.53 -2.53 2.09", "N 0.24 -1.92 1.75", "C -0.83 -2.62 2.48", "H 2.34 -1.89 1.73", "H 1.63 -3.54 1.68", "H 1.66 -2.62 3.18", "H -0.84 -3.69 2.23", "H -1.80 -2.19 2.23", "H -0.70 -2.52 3.57", "C 2.63 1.32 2.13", "N 1.56 0.44 2.50", "C 1.72 -0.05 3.86", "H 2.38 1.86 1.20", "H 3.56 0.78 1.93", "H 2.83 2.07 2.91", "H 1.74 0.79 4.57", "H 0.89 -0.70 4.14", "H 2.65 -0.61 3.98"], "nearest_atoms_of_the_slab": ["O 0.00 0.00 0.00", "Zn -0.01 -2.14 -0.19", "Zn -0.07 3.06 -0.10", "O -3.19 -0.21 -0.23", "Zn -3.21 3.25 -0.58", "Zn 3.17 3.27 -0.57", "Zn 3.18 -2.08 -0.60", "O 3.20 -0.25 -0.30", "Zn -1.65 0.49 -1.11", "O 1.55 2.43 -1.14", "O -1.62 2.42 -1.24", "Zn 1.65 0.48 -1.11", "O -3.23 5.07 -0.23", "O 1.52 -2.79 -1.20", "Zn 1.53 -4.78 -1.04", "O 3.19 -5.31 -0.22", "O -0.02 -5.44 -0.19", "Zn -3.22 -2.03 -0.58", "Zn 4.81 0.44 -1.05", "Zn -4.82 0.44 -1.02", "O -4.83 2.41 -1.17", "O 4.79 2.41 -1.17", "O -1.56 -2.76 -1.15", "Zn -1.58 -4.77 -1.03", "O 6.44 -0.13 -0.22"]}}, "orbital_levels_from_the_vacuum_eV": {"about": "A thin slab's edges differ from a thick crystal's, and may be those of either face. An empty level within 1.2 eV of the vacuum is left out.", "r²SCAN+rVV10": {"clean_slab_over_the_whole_zone": {"highest_filled": -5.9, "lowest_empty": -4.64}, "free_adsorbate": {"highest_filled": -4.91}, "with_the_adsorbate_on_the_mesh": {"highest_filled": -4.96, "lowest_empty": -3.94, "shares_of_those_on_the_adsorbate": [0.96, 0.02]}}, "HSE06": {"clean_slab_over_the_whole_zone": {"highest_filled": -6.7, "lowest_empty": -4.16}, "free_adsorbate": {"highest_filled": -5.6}, "with_the_adsorbate_on_the_mesh": {"highest_filled": -5.59, "lowest_empty": -3.52, "shares_of_those_on_the_adsorbate": [0.96, 0.02]}}}, "notes_on_the_results": {"doubts": ["It counts as whole, but has 1 Si–N bond stretched by over 18%, and so has gone part of the way to a reaction."]}, "runs_below": "They are those on the slab with its adsorbate, and any that ran out of memory. The references' had like inputs, and are left out with their warnings. The first steps were stopped after six on purpose, which the DFT code can call a failure.", "run_times": ["relaxations with a learned potential, and not DFT (157 atoms): 35 s on one shared H100.", "search for poses with the learned potential PET-MAD-S 1.6.0 and D3 (157 atoms): 2,297 s on 16 vCPUs (AMD EPYC).", "r²SCAN+rVV10 first steps from several poses in the DFT code, 4 runs (157 atoms): 159 to 457 s each on 8 vCPUs (AMD EPYC).", "r²SCAN+rVV10 relaxation, 4 runs (157 atoms): 44 to 647 s each on 8 vCPUs (AMD EPYC, Intel Xeon).", "r²SCAN+rVV10 single point, 2 runs (157 atoms): 208 to 437 s each on 8 vCPUs (AMD EPYC, Intel Xeon).", "run in the DFT code that needed more memory, 3 runs: 99 to 1,166 s each on 8 vCPUs (AMD EPYC, Intel Xeon).", "r²SCAN+rVV10 single point (157 atoms): 98 s on 16 vCPUs (AMD EPYC).", "rev-vdW-DF2 and RPBE single points, 2 runs (157 atoms): 68 to 132 s each on 8 vCPUs (AMD EPYC, Intel Xeon).", "HSE06 single point, 2 runs (157 atoms): 587 to 883 s each on 8 vCPUs (Intel Xeon).", "ωB97M-V single point, 2 runs (157 atoms): 809 to 1,699 s each on 16 vCPUs (AMD EPYC, Intel Xeon)."]}